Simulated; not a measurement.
{"formula": "La3RhC4", "space_group": "C2/m", "property": "orbital make-up of the electronic states", "method": {"name": "r²SCAN, with Löwdin's projections of the states", "program": "our DFT code", "known_error": "In our tests on 61 crystals, our DFT code and VASP agreed within 0.05 eV on a centre and 1 point on a share nine times in ten, but another choice of orbitals often changes a share by 10 to 60% of itself, and typically moves a centre by 0.1 eV, or by 0.3 for an early metal's d and 0.7 for a metal's p."}, "notes": ["Our DFT code projects the states on free atoms' orbitals, made orthogonal by Löwdin's method, and our own script averages over energy, so counts and shares are approximate.", "A shell's centre is the mean energy of the middle 80% of its filled states, over all its element's atoms, and its marks are the means around their 10% and 90% points. Its count includes its share of the bonds, so a formally empty shell has one too.", "Energies are from the Fermi level, and states are counted down to −12 eV, or −17 for La 5d and C 2p. A shell may have gaps between its marks, so its centre is a mean and needn't be a level. Weight in a distant band can pull a mark far out, and the centre too.", "Densities of states are of both spins, and are converged to about 5%, except beside narrow peaks and in dips. Those at the Fermi level are averaged over about 0.1 eV, so beside a steep edge they take in its tail.", "The rest of the states lies in shells that aren't named, such as most elements' outer s, or in no orbital, as between the atoms. Most metals' empty p shells aren't projected on, so their neighbours' counts and shares take in part of that weight.", "The d shell of La is wide enough to take in part of the neighbours' states, so its weight in the filled states and at the Fermi level can be too high.", "The f shell of La is empty in the free atom, so its count is mixed in from other states, and its weight in the filled states and at the Fermi level depends much on the projection."], "values": {"filled_shells": {"La 5d": {"electrons_per_atom": 2.0, "centre_eV": -2.78, "lower_mark_eV": -7.0, "upper_mark_eV": -0.4}, "La 4f": {"electrons_per_atom": 0.2, "centre_eV": -2.5, "lower_mark_eV": -5.7, "upper_mark_eV": -0.3}, "Rh 4d": {"electrons_per_atom": 8.1, "centre_eV": -3.29, "lower_mark_eV": -6.1, "upper_mark_eV": -2.2}, "C 2p": {"electrons_per_atom": 3.0, "centre_eV": -4.89, "lower_mark_eV": -9.8, "upper_mark_eV": -2.1}}, "states_at_the_fermi_level_per_eV_per_atom": 0.22, "mean_states_per_eV_per_atom_in_ranges_from_the_fermi_level": {"−1.5 to 0 eV": 0.33, "−0.3 to 0 eV": 0.29, "0 to 0.3 eV": 0.26, "0 to 1.5 eV": 0.61}, "shares_at_the_fermi_level_percent": {"La 5d": 58, "C 2p": 19, "La 4f": 9, "Rh 4d": 6, "the rest": 9}, "states_at_the_fermi_level_per_eV_per_atom_of_its_element": {"La 5d": 0.35, "La 4f": 0.053, "Rh 4d": 0.1, "C 2p": 0.085}}, "structure": {"cell": {"a": 17.053, "b": 3.858, "c": 4.386, "beta": 98.29}, "sites": [["La", "2a", 0, 0, 0], ["La", "4i", 0.1761, 0, 0.7178], ["Rh", "2d", 0, 0.5, 0.5], ["C", "4i", 0.3291, 0, 0.7728], ["C", "4i", 0.3982, 0, 0.6698]], "relaxed_in": "r²SCAN", "starting_structure": "a calculated one from the Open Quantum Materials Database"}, "ground_state": {"method": "r²SCAN", "program": "our DFT code", "energy_above_hull_meV_per_atom": 34, "magnetic_order": "none"}, "notes_on_the_results": {"notes": ["Within 1.5 eV of the Fermi level the density of states, per eV and atom and averaged over about 0.1 eV, is highest (1.06) at the upper end of that range. Within 1.5 eV of the Fermi level it is lowest (0.030) at the lower end of that range."]}, "run_times": {"this_property": ["Our DFT code, r²SCAN single point with density of states (8 atoms, 800 k-points, 4,860-point k-mesh for the density of states): 48 s on 16 vCPUs (AMD EPYC)."]}}